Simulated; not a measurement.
{"material": "amorphous Ge₂₃Si₁₀S₆₇", "family": "selector and phase-change alloys", "design": {"base": "S", "second": "Ge", "second_percent": 23, "third": "Si", "third_percent": 10, "fourth": null, "fourth_percent": 0}, "nominal_atomic_percent": {"Ge": 23.0, "S": 67.0, "Si": 10.0}, "method": "One cell of this glass, which learned potentials quenched from the melt and DFT then relaxed. One cell's values scatter about the glass's. The melts were cooled under a load, which was chosen to bring six trial glasses near their measured densities. So fast a quench leaves more disorder than a real glass has, and the composition may really crystallise or unmix. VASP then calculated the cells in r²SCAN+rVV10 at one k-point, without spin. A cell counts as relaxed if no force is over 0.15 eV/Å. A learned potential proposes how the ions follow a strain or a field, and directions in which it slides are pinned. That can leave one cell's modulus a fifth too high. The moduli are Voigt's averages, an upper bound. Neighbours are counted within 0.4 Å of the sum of their covalent radii but not across four-membered rings, and their means are over the atoms. The mean bond length averages each kind of bond's median. The formation energy is from the elements' crystals and molecules, whose runs had their own cutoff and k-meshes, with no correction. The electrons' responses are plain r²SCAN's. The spectrum is of independent electrons on a finer mesh, with the empty bands raised by HSE06's shift. Tauc's line is fitted where α is 100,000 to 400,000 per cm. The index is at 1550 nm, from that spectrum alone. The index leaves out the defects' absorption, below the Tauc gap or under 0.25 eV in r²SCAN. A nearly gapless cell's index can be a fifth from the others'.", "check_against_measurements": {"summary": "Against measurements on chalcogenide films and glasses, this method's mean error, and its root-mean-square error in a change, were: density 3% low and 4% (32 cases, and 1 with no value); Young's modulus 14% low and 20% (32 cases); index 7% high and 11% (18 cases); dielectric constant κ 4% high and 24% (8 cases, and 2 with no value); Tauc gap 22% low and 29% (27 cases). Over amorphous materials of all sorts, they were 1% high and 2% for 50 bond lengths, and 1% high and 13% for 53 coordination numbers. Between like materials the Tauc gap did no better than predicting no change. There were too few cases to judge dielectric constant κ. No formation energy or thermal conductivity was compared.", "properties": {"density": {"bar": "met", "least_change_taken_as_resolved": "10%"}, "Young's modulus": {"bar": "missed, with an error in a change of 20%, against a bar of 13% and 44% for predicting no change", "least_change_taken_as_resolved": "22%"}, "refractive index": {"bar": "missed, with an error in a change of 11%, against a bar of 3.5% and 22% for predicting no change", "least_change_taken_as_resolved": "13%"}, "mean bond length": {"bar": "missed, with an error in a change of 2.7% among films, against a bar of 2% and 22% for predicting no change", "least_change_taken_as_resolved": "4%"}, "mean coordination number": {"bar": "missed, with an error in a change of 13% (15% among films), against a bar of 10% and 69% for predicting no change", "least_change_taken_as_resolved": "17%"}}, "failed": {"Tauc gap, between like materials": "an error in a change of 29%, against a bar of 9% and 24% for predicting no change"}}, "atoms_in_the_cell": {"Ge": 23, "S": 67, "Si": 10}, "density_g_per_cm3": 2.307, "youngs_modulus_gpa": 11.098, "mean_coordination": 2.66, "mean_bond_length_angstrom": 2.204, "formation_energy_ev_per_atom": -0.382, "static_dielectric_constant": 5.167, "refractive_index": 1.949, "tauc_gap_ev": 2.285, "bulk_modulus_gpa": 7.994, "shear_modulus_gpa": 4.374, "electronic_dielectric_constant": 3.812, "hse06_gap_between_levels_at_gamma_ev": 2.835, "failures": [], "structure_from_the_learned_potential": {"cubic_cell_side_angstrom": 14.323, "positions_angstrom": {"Ge": [[0.281, 7.935, 8.025], [9.689, 3.635, 5.961], [10.192, 3.232, 13.784], [11.833, 10.005, 12.763], [2.213, 8.001, 0.615], [9.463, 4.42, 2.687], [1.725, 4.782, 1.303], [1.537, 4.865, 9.015], [10.423, 7.797, 11.476], [0.62, 11.63, 11.321], [14.204, 13.56, 13.791], [3.854, 3.266, 3.493], [7.428, 13.399, 9.624], [8.285, 6.792, 5.533], [13.412, 0.759, 4.196], [8.085, 11.299, 3.461], [1.025, 11.315, 8.475], [0.239, 9.328, 2.226], [12.719, 1.978, 6.418], [7.303, 12.343, 6.943], [6.723, 2.934, 3.83], [6.742, 9.246, 5.708], [7.405, 1.726, 11.883]], "S": [[10.992, 3.781, 4.164], [10.111, 10.41, 3.104], [5.906, 2.534, 10.451], [6.091, 7.14, 5.951], [13.78, 4.469, 9.727], [0.62, 6.526, 4.029], [1.962, 6.545, 7.576], [8.928, 8.892, 6.029], [5.845, 7.958, 13.956], [11.95, 3.139, 12.412], [14.251, 12.792, 1.64], [2.409, 9.796, 1.941], [0.019, 7.783, 0.637], [2.68, 2.132, 11.877], [13.74, 8.183, 3.995], [7.646, 2.737, 5.835], [7.794, 10.808, 12.42], [2.111, 12.997, 7.508], [10.571, 1.28, 0.452], [5.884, 1.048, 13.394], [3.305, 6.323, 1.575], [13.847, 3.963, 6.209], [8.185, 12.929, 4.983], [13.976, 10.604, 13.037], [7.892, 12.111, 1.391], [9.433, 5.603, 6.981], [14.202, 1.384, 0.171], [4.62, 4.352, 13.265], [0.972, 4.788, 13.51], [5.066, 1.439, 3.931], [1.415, 1.132, 5.272], [8.773, 0.218, 11.001], [8.359, 3.611, 12.601], [10.467, 5.013, 0.799], [12.439, 13.862, 12.426], [8.181, 2.648, 2.2], [5.494, 12.767, 10.553], [5.521, 4.718, 3.269], [11.711, 7.856, 13.291], [12.656, 7.03, 7.448], [4.412, 11.056, 13.268], [10.754, 11.554, 13.997], [2.216, 10.573, 10.192], [6.587, 14.293, 7.758], [10.763, 2.435, 7.464], [8.852, 8.671, 0.637], [2.919, 5.471, 10.642], [5.728, 10.755, 6.99], [13.687, 0.837, 8.13], [14.301, 5.047, 2.748], [2.608, 2.772, 1.731], [5.264, 9.163, 10.733], [13.579, 12.063, 9.624], [14.159, 7.902, 10.23], [8.275, 7.348, 11.759], [10.923, 5.987, 10.291], [13.587, 13.014, 5.321], [8.468, 6.335, 3.323], [2.796, 4.344, 5.12], [1.64, 13.231, 12.469], [2.582, 8.108, 12.753], [6.412, 9.859, 3.597], [2.318, 2.951, 8.165], [13.204, 11.123, 2.06], [8.695, 11.85, 8.65], [0.658, 9.813, 6.894], [10.95, 9.84, 10.718]], "Si": [[9.446, 10.657, 1.087], [4.483, 8.995, 12.708], [12.841, 6.378, 9.479], [0.449, 14.057, 6.701], [4.746, 2.456, 12.259], [1.443, 3.117, 6.216], [2.696, 4.228, 12.362], [12.315, 1.363, 13.515], [7.671, 8.799, 13.207], [5.817, 11.021, 11.674]]}}, "structure_relaxed_by_dft": {"cubic_cell_side_angstrom": 14.342, "positions_angstrom": {"Ge": [[0.256, 7.961, 8.039], [9.719, 3.637, 5.965], [10.222, 3.241, 13.806], [11.853, 10.008, 12.778], [2.192, 7.995, 0.608], [9.484, 4.423, 2.688], [1.708, 4.781, 1.308], [1.528, 4.887, 9.026], [10.42, 7.811, 11.482], [0.626, 11.612, 11.337], [14.228, 13.566, 13.788], [3.852, 3.283, 3.502], [7.442, 13.418, 9.652], [8.309, 6.792, 5.54], [13.438, 0.782, 4.211], [8.098, 11.299, 3.466], [1.013, 11.33, 8.481], [0.222, 9.334, 2.231], [12.746, 1.958, 6.426], [7.322, 12.357, 6.96], [6.733, 2.958, 3.822], [6.754, 9.249, 5.726], [7.419, 1.736, 11.907]], "S": [[11.023, 3.791, 4.163], [10.13, 10.419, 3.1], [5.923, 2.556, 10.476], [6.106, 7.136, 5.964], [13.789, 4.488, 9.739], [0.636, 6.523, 4.036], [1.949, 6.574, 7.584], [8.947, 8.901, 6.035], [5.843, 7.983, 13.985], [11.978, 3.141, 12.426], [14.254, 12.799, 1.621], [2.391, 9.799, 1.928], [0.001, 7.759, 0.65], [2.688, 2.136, 11.885], [13.765, 8.182, 4.007], [7.651, 2.785, 5.838], [7.795, 10.824, 12.45], [2.121, 13.01, 7.514], [10.596, 1.282, 0.444], [5.886, 1.064, 13.415], [3.297, 6.32, 1.576], [13.877, 3.961, 6.217], [8.239, 12.918, 5.007], [13.995, 10.619, 13.077], [7.896, 12.117, 1.396], [9.473, 5.612, 6.985], [14.236, 1.384, 0.149], [4.596, 4.363, 13.293], [0.969, 4.805, 13.524], [5.076, 1.46, 3.955], [1.433, 1.161, 5.273], [8.798, 0.237, 11.011], [8.376, 3.623, 12.64], [10.505, 5.026, 0.804], [12.46, 13.881, 12.432], [8.206, 2.647, 2.202], [5.511, 12.805, 10.61], [5.526, 4.734, 3.229], [11.727, 7.849, 13.287], [12.655, 7.041, 7.454], [4.4, 11.073, 13.293], [10.774, 11.558, 14.023], [2.216, 10.556, 10.183], [6.596, 14.308, 7.774], [10.789, 2.426, 7.473], [8.879, 8.685, 0.623], [2.906, 5.483, 10.66], [5.742, 10.767, 7.007], [13.731, 0.825, 8.143], [14.326, 5.038, 2.778], [2.599, 2.77, 1.746], [5.263, 9.191, 10.758], [13.589, 12.061, 9.648], [14.142, 7.931, 10.244], [8.267, 7.358, 11.78], [10.922, 5.997, 10.298], [13.661, 13.04, 5.297], [8.462, 6.326, 3.322], [2.825, 4.371, 5.15], [1.653, 13.226, 12.464], [2.582, 8.119, 12.766], [6.414, 9.872, 3.61], [2.319, 2.97, 8.18], [13.208, 11.129, 2.047], [8.71, 11.865, 8.681], [0.642, 9.831, 6.89], [10.947, 9.865, 10.739]], "Si": [[9.455, 10.673, 1.084], [4.478, 9.014, 12.731], [12.845, 6.392, 9.486], [0.478, 14.084, 6.699], [4.75, 2.476, 12.278], [1.457, 3.142, 6.232], [2.684, 4.226, 12.375], [12.345, 1.362, 13.524], [7.673, 8.814, 13.227], [5.815, 11.04, 11.709]]}}, "run_times": ["melt and quench on a learned NEP in LAMMPS, and an anneal on PET-MAD-S 1.6, 6 runs (100 atoms): 1,232 to 1,411 s each on 4 vCPUs (AMD EPYC).", "r²SCAN+rVV10 relaxation in VASP, 6 runs (100 atoms): 283 to 2,435 s each on 16 vCPUs (AMD EPYC).", "r²SCAN response to a field in VASP, 4 runs (100 atoms): 799 to 3,247 s each on 16 vCPUs (AMD EPYC, Intel Xeon).", "r²SCAN+rVV10 force constants in VASP, 4 runs (100 atoms): 664 to 1,043 s each on 16 vCPUs (AMD EPYC).", "r²SCAN+rVV10 elastic constants in VASP, 6 runs (100 atoms): 967 to 2,715 s each on 16 vCPUs (AMD EPYC, Intel Xeon).", "HSE06 levels in VASP, 4 runs (100 atoms): 170 to 232 s each on 16 vCPUs (AMD EPYC).", "r²SCAN optical spectrum in VASP, 4 runs (100 atoms): 602 to 845 s each on 16 vCPUs (AMD EPYC)."]}